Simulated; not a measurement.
{"formula": "CsNa8B21O36", "space_group": "I-4", "property": "point defect", "of": {"defect": "O vacancy", "site": ["O", "8g", 0.1034, 0.7909, 0.9629]}, "method": {"name": "HSE06 supercell at one k-point, with the atoms held where r²SCAN left them after a search in PBEsol, and corrected for its size", "program": "VASP 6.6.1, with our DFT code for the band gap and the permittivities, and pydefect 0.10.1 for the correction", "known_error": "Seven anion vacancies' levels were 0.5 eV from measured ones on average."}, "notes": ["The remaining notes are on the crystal's structure and ground state.", "The gap in r²SCAN is typically 20 to 30% too narrow, by our tests."], "caution": "Some of these results are doubtful; see the notes after them.", "structure": {"cell": {"a": 15.045, "c": 6.599}, "sites": [["Cs", "2a", 0, 0, 0], ["Na", "8g", 0.1025, 0.3925, 0.9528], ["Na", "8g", 0.1734, 0.2119, 0.262], ["B", "2c", 0, 0.5, 0.25], ["B", "8g", 0.0177, 0.7851, 0.4811], ["B", "8g", 0.0463, 0.7374, 0.8413], ["B", "8g", 0.0878, 0.6135, 0.0722], ["B", "8g", 0.1044, 0.2131, 0.7226], ["B", "8g", 0.1182, 0.7688, 0.1728], ["O", "8g", 0.0258, 0.4225, 0.3735], ["O", "8g", 0.0414, 0.8021, 0.2892], ["O", "8g", 0.0501, 0.2436, 0.8709], ["O", "8g", 0.0559, 0.6407, 0.8878], ["O", "8g", 0.0708, 0.1952, 0.5305], ["O", "8g", 0.0722, 0.7503, 0.626], ["O", "8g", 0.1034, 0.7909, 0.9629], ["O", "8g", 0.1286, 0.6708, 0.2031], ["O", "8g", 0.193, 0.2024, 0.7541]], "relaxed_in": "r²SCAN", "starting_structure": "a calculated one from the Open Quantum Materials Database"}, "values": {"host_band_gap_eV": 6.55, "stable_charges": [2, 0], "further_charges_may_be_stable": true, "transition_levels": [{"charges": "+2/0", "above_valence_band_eV": 3.84, "below_conduction_band_eV": 2.71}]}, "ground_state": {"method": "r²SCAN", "program": "our DFT code", "energy_above_hull_meV_per_atom": 0, "magnetic_order": "none"}, "notes_on_the_results": {"notes": ["Charges from +2 to 0 were calculated, in a supercell of 132 atoms whose images lie 11.1 Å apart. There, at one mean-value k-point, away from Γ, VASP relaxed nine defect structures with PBEsol, and then, with r²SCAN, the best at each charge that the defect held. A relaxation stops, often at its first step in the second functional, once it is predicted to gain under 4 meV more in the first or 8 meV in the second, and that gain is counted. One that runs out of steps may have up to 50 meV left. The size correction (after Kumagai and Oba) uses a static permittivity of 7.7 to 8.4 by axis. Of three sites it is on the one that is lowest at a charge of +2, by 1.53 and 2.29 eV in PBEsol. Its other charges were started only there, and on another site its levels may differ. Of the nine sites that O has, only three were calculated.", "VASP then ran HSE06 on three of the defect's structures and on the perfect cell, with the atoms held. Those are the states that were stable in r²SCAN or might become so, and the hybrid hasn't tested any other charge. The valence-band top is the perfect cell's highest level, moved by r²SCAN's step from its k-point to the true top, and the gap of 6.6 eV is HSE06's by our DFT code.", "As the Fermi level rises through the gap, the defect's charge goes from +2 to 0. (+2/0) lies 3.84 eV above the valence-band top and 2.71 eV below the conduction-band bottom. It takes more than one electron at once (negative U), and there the charge +1 lies 0.57 eV higher. No negative state was found to be stable in the gap.", "Counting from the valence-band top, the study from r²SCAN's energies, in the same gap, has (+2/0) at 3.84 eV.", "At a charge of +2, its 2 nearest B (at first 1.43 Å away) move about 0.55 Å outwards. At a charge of 0, its 2 nearest B (at first 1.43 Å away) move about 0.2 Å inwards.", "No run was made at a negative charge, since the search stops where PBEsol shows no level of the defect's own for more electrons, so such a state isn't ruled out.", "HSE06 often makes so wide a gap too narrow, by a few tenths of an eV or, in the widest, by over 2 eV, so levels may lie further from one edge or both than is given, and one just inside the true gap may be missed."]}, "run_times": {"this_property": ["Our DFT code, r²SCAN single point (66 atoms, 24 k-points): 8 s on 16 vCPUs (AMD EPYC).", "Our DFT code, HSE06 single point (66 atoms, 3×3×3 k-mesh): 4.5 min on 32 vCPUs (Intel Xeon).", "Our DFT code, r²SCAN single point with band energies (66 atoms, 24 k-points, bands at 4 k-points): 14 s on 16 vCPUs (AMD EPYC).", "Our DFT code, r²SCAN DFPT Γ-point phonons, permittivity and Born charges with their ground state (66 atoms, 24 k-points): 1.9 h on 16 vCPUs (AMD EPYC).", "pydefect, finite-size charge corrections, 10 runs: 2 to 3 s each on 4 vCPUs, summing to 26 s.", "Its runs, timed or not, include those on the perfect crystal, and the semilocal search for the defect's structures."]}}